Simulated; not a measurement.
{"property": "binding of a point defect to a dislocation", "host": "ZnSe", "host_structure": "zinc-blende", "dislocation": "30° Shockley partial", "burgers_vector": "1/6⟨112⟩, 2.31 Å long", "line": "⟨110⟩", "glide_plane": "{111}", "core": "Zn core", "form": "glide set, unreconstructed", "defect": "Sb in place of Se", "series": ["Substitutes for Se, and its vacancy, at the 30° Shockley partial (Zn core) in ZnSe, by defect", "Sb in place of Se at the dislocations of ZnSe, by dislocation"], "definition": "The defect's energy in the perfect crystal less that at its best place found at the core, each over the same cell without it, so that a positive value means attraction. The defect is defined by the atoms added and removed, and may take any shape. The main value has the Fermi level at the middle of each method's own gap, and on each side the charge that HSE06 makes stable there, among those found. The cores' own bands keep their filling.", "cell": "A periodic cell of 576 atoms, 16.0 Å long along the line, has two straight dislocations of opposite sign, joined by a ribbon of intrinsic stacking fault. Each lies 19 Å from the nearest other, and the cell was strained to cancel its mean stress, except along the line. The two cores are chemically unlike, and can carry opposite charges, which shifts each one's electrostatic potential. One dislocation takes the defect.", "method": "Plane-wave PAW DFT in our DFT code, at 0 K, with no vibrations or spin–orbit coupling. Every run has a cutoff of 330 eV (the middle of its fade, and below the program's default for many elements), with our DFT code's larger frozen core for Se, and Gaussian smearing of 0.01 eV. r²SCAN relaxed the structures, at its own lattice. The values in HSE06 and a dielectric-dependent r²SCAN hybrid (15.6% exact exchange, which is 1/ε∞ in r²SCAN) are single points on those. Each supercell's energy follows our DFT code's search for lower electronic states, magnetic ones included. The reference is a perfect supercell of 576 atoms with the same length along the line. Forces are under 0.02 eV/Å, at the k-point (¼, ¼, ¼). Charged cells have Kumagai and Oba's correction, with r²SCAN's static permittivity (a mean of 9.5), and the two cells are aligned by the potential at the atoms farthest from the cores. A charge counts only where our own test finds its carriers bound to the defect, and not spread through the cell or along a core. A carrier that only a hybrid's own relaxation would trap is missed.", "search": "At the core the learned potential PET-MAD made 57 relaxations, from unlike sites and from random leaps. At each charge of the main search another learned potential relaxed 36 starts. DFT relaxed 14 structures: the lowest of those and some sites picked for their strain or bonding, and at other charges its own lowest and some with a bond opened, and some for their likeness to the crystal's best. The perfect crystal was searched likewise, with 12 in DFT.", "known_errors": "This kind of calculation missed its small check against measurements. In Si, r²SCAN binds neutral O 44% and neutral B 90% more strongly than measured, and neutral Au 53% more weakly, though measurements average over sites. A weaker check of sites, mostly against images of nitride alloys, passed with 9 of 10: in eight cases in GaN, AlN and diamond (four from one experiment) r²SCAN puts the solute on the observed side of the core, as its size alone would, and in GaN it picks the dislocation that gathers more Al, but not the one that gathers more Mg. Binding energies in other hosts, and the charge levels, are unchecked. In 15 repeats, a cell with 1.8 times the atoms changed r²SCAN's binding by 0.025 eV (3%) on average, and by up to 0.08 eV (20%) for a charged dopant in GaAs. In 5, a longer line changed it by 0.016 eV (1%) on average. In 29 random cases, two searches from different seeds, one twice as wide and neither with exchanges of atoms, gave main values within 0.05 eV in 25. For a vacancy and an interstitial in SiC they differed by 0.6 and 0.7 eV (19 and 66%). In 6 cases the energy at some charge differed by over 0.1 eV, so the other charges and the levels are less sure. On 67 bindings in 14 semiconductors, r²SCAN in VASP differed by 0.024 eV (2%) on average, and at most by 0.18 eV (43%), for Cu in InP. That leaves out five in which VASP ended in another spin state, and those in which it gave no value. In 58 tests of r²SCAN, PBEsol and RPBE on small cells, these settings gave forces within 0.5% of those at 600 eV with the default cores.", "doubts": ["A charged defect's binding here includes the electrostatic potential of a charged line, which depends on the distance to the other core, and in a real crystal on its screening."], "charge": {"at_the_core": -1, "in_the_perfect_crystal": -1}, "binding_energy_eV": {"r²SCAN": 0.86, "HSE06": 0.93, "dielectric-dependent r²SCAN hybrid": 0.89}, "agreement": "All find attraction. They span 0.07 eV, or 8% of their mean size.", "by_charge": {"+3": {"r²SCAN at the core": "not calculated", "r²SCAN in the perfect crystal": "leaves holes in a band"}, "+2": {"r²SCAN at the core": "not calculated", "r²SCAN in the perfect crystal": "4 Zn at 2.62–2.72 Å, 2.9 μB, and metastable, as freeing carriers to a band gains 0.17 eV"}, "+1": {"r²SCAN at the core": "leaves holes in a band", "r²SCAN in the perfect crystal": "4 Zn at 2.58–2.73 Å, 2.0 μB"}, "0": {"r²SCAN at the core": "leaves holes in a band", "r²SCAN in the perfect crystal": "4 Zn at 2.54–2.71 Å, 1.0 μB"}, "−1": {"r²SCAN at the core": "5 Zn at 2.49–2.93 Å, 0.0 μB", "r²SCAN in the perfect crystal": "4 Zn at 2.50–2.51 Å, 0.0 μB", "binding_eV": {"r²SCAN": 0.86, "HSE06": 0.93}}}, "charge_levels": {"about": "Transitions between the charges that count, in eV above the perfect crystal's valence edge, so with no shallow, hydrogen-like ones. HSE06 has only the charges that r²SCAN makes stable, or nearly so, in or near its gap, at the core or in the crystal. The core's are given only within the window in which the clean core stays neutral, as judged by the clean array's bands and by opening or forming a bond to trap two carriers, with like trials of one.", "r²SCAN": {"crystal's_gap": 1.88, "in_the_perfect_crystal": {"+1/0": 0.14, "0/−1": 0.62}, "window": [0.57, 1.56], "at_the_core": "none found", "binding_eV_with_the_Fermi_level_at_the_window's_ends": [0.81, 0.86]}, "HSE06": {"crystal's_gap": 2.42, "in_the_perfect_crystal": {"+1/0": 0.38, "0/−1": 0.93}, "window": [0.62, 2.0], "at_the_core": "none found", "binding_eV_with_the_Fermi_level_at_the_window's_ends": [0.62, 0.93]}}, "by_place": {"about": "r²SCAN's binding at each unlike place that it relaxed, with the charge −1 there and in the perfect crystal.", "columns": ["x from the core's middle (Å)", "y", "the clean site's volume (% over the crystal's)", "nearest atoms", "binding (eV)"], "rows": [[1.8, -0.9, 3.5, "5 Zn at 2.49–2.93 Å", 0.86], [-1.8, -0.9, 2.4, "5 Zn at 2.49–2.94 Å", 0.82], [-0.5, -4.1, 3.8, "4 Zn at 2.50–2.54 Å", 0.61], [0.0, 2.5, -1.7, "4 Zn at 2.46–2.52 Å", 0.4], [-9.3, 8.9, 0.0, "4 Zn at 2.50–2.51 Å", 0.0, "between the dislocations"]]}, "structures_in_r²SCAN": {"about": "Of the main states. Atoms are given in Å from the guest, with z along the line, and at the core y normal to {111}. The crystal's nearest neighbours are 2.45 Å apart. A Löwdin charge depends on its basis, and suits only a comparison of the two places.", "clean_core": {"period_ang": 4.01, "in_8.01_ang_of_line": {"rings_of_3_4_5_or_7_atoms": {}, "atoms_without_their_four_usual_neighbours": {"Zn bonded to 3 Se": 2}}, "shortest_and_longest_bonds_ang": {"Zn–Se": [2.36, 2.52]}, "least_and_greatest_bond_angle_deg": [94, 125]}, "at_the_core": {"ang_from_the_core's_middle": 2.0, "side": "away from the extra half-plane (stretched)", "clean_site's_Voronoi_volume_percent_over_the_crystal's": 3.5, "clean_site's_neighbours": {"Zn": 4}, "electron's_potential_energy_at_the_clean_site_over_the_far_atoms'_eV": -0.61, "nearest_atoms": "5 Zn at 2.49–2.93 Å", "ang_off_its_site": 0.35, "host_atoms_that_moved_over_0.3_bonds": 1, "Lowdin_charge_e": -1.35, "moment_added_to_the_cell_muB": 0.0, "charge_correction_eV": 0.08, "atoms": ["Sb 0.00 0.00 0.00", "Zn -2.02 1.19 0.85", "Zn -0.08 -2.56 -0.08", "Zn 1.52 0.88 -1.89", "Zn 1.30 0.91 2.13", "Zn -1.49 0.92 -2.35", "Se 0.20 -0.02 -3.88", "Se 1.65 3.32 -1.41", "Se 1.14 -3.33 1.96", "Se -1.85 3.54 0.96", "Se 1.17 -3.37 -2.05", "Se -2.43 -3.33 -0.34", "Se 3.73 -0.06 -1.80", "Se -3.96 -0.02 1.44", "Se 3.59 -0.02 2.22", "Se 0.20 -0.01 4.23", "Zn 0.52 4.17 0.62"]}, "in_the_perfect_crystal": {"nearest_atoms": "4 Zn at 2.50–2.51 Å", "ang_off_its_site": 0.0, "host_atoms_that_moved_over_0.3_bonds": 0, "Lowdin_charge_e": -1.36, "moment_added_to_the_cell_muB": 0.0, "charge_correction_eV": 0.08, "atoms": ["Sb 0.00 0.00 0.00", "Zn -1.18 0.84 2.04", "Zn -1.18 0.84 -2.04", "Zn 0.00 -2.51 0.00", "Zn 2.36 0.84 0.00", "Se -0.01 0.01 -4.06", "Se -0.01 0.01 4.06", "Se -2.34 -3.33 0.00", "Se 1.17 -3.33 -2.03", "Se 1.17 -3.33 2.03", "Se 3.53 0.01 -2.03", "Se 2.36 3.32 0.00", "Se 3.53 0.01 2.03", "Se -3.52 0.01 -2.04", "Se -1.18 3.32 -2.04", "Se -3.52 0.01 2.04", "Se -1.18 3.32 2.04"]}}, "run_times": ["r²SCAN relaxation of the host alone in the dipole's cell, with a search for lower electronic states, in our DFT code (576 atoms): 45 s on one H100.", "a search of a defect's sites and shapes, with the learned potential PET-MAD, 2 runs (576 atoms): 162 to 180 s each on 16 vCPUs (AMD EPYC, Intel Xeon).", "r²SCAN relaxation of the defect in the dipole's cell, with a search for lower electronic states, in our DFT code, 14 runs (576 atoms): 45 to 539 s each on one H100.", "relaxations with a learned potential, and not DFT, 8 runs (576 atoms): 4 to 10 s each on one shared H100.", "r²SCAN relaxation of the host after the guest has left, in the dipole's cell, with a search for lower electronic states, in our DFT code, 2 runs (576 atoms): 47 to 59 s each on one H100.", "HSE06 single point of the defect in the dipole's cell, with a search for lower electronic states, in our DFT code, 3 runs (576 atoms): 104 to 143 s each on one H100.", "HSE06 single point of the host alone in the dipole's cell, with a search for lower electronic states, in our DFT code (576 atoms): 102 s on one H100.", "r²SCAN relaxation of carriers that the clean core traps, in the dipole's cell, with a search for lower electronic states, in our DFT code, 6 runs (576 atoms): 46 to 294 s each on one H100.", "HSE06 single point of carriers that the clean core traps, in the dipole's cell, with a search for lower electronic states, in our DFT code (576 atoms): 100 s on one H100.", "dielectric-dependent r²SCAN hybrid single point of the defect in the dipole's cell, with a search for lower electronic states, in our DFT code (576 atoms): 137 s on one H100.", "dielectric-dependent r²SCAN hybrid single point of the host alone in the dipole's cell, with a search for lower electronic states, in our DFT code (576 atoms): 134 s on one H100.", "r²SCAN relaxation of the host alone in the perfect supercell, with a search for lower electronic states, in our DFT code (576 atoms): 46 s on one H100.", "r²SCAN relaxation of the defect in the perfect supercell, with a search for lower electronic states, in our DFT code, 12 runs (576 atoms): 44 to 584 s each on one H100.", "HSE06 single point of the defect in the perfect supercell, with a search for lower electronic states, in our DFT code, 4 runs (576 atoms): 100 to 140 s each on one H100.", "HSE06 single point of the host alone in the perfect supercell, with a search for lower electronic states, in our DFT code (576 atoms): 96 s on one H100.", "dielectric-dependent r²SCAN hybrid single point of the defect in the perfect supercell, with a search for lower electronic states, in our DFT code (576 atoms): 134 s on one H100.", "dielectric-dependent r²SCAN hybrid single point of the host alone in the perfect supercell, with a search for lower electronic states, in our DFT code (576 atoms): 143 s on one H100."]}